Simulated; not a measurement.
{"fragment": "SiN", "formula": "SiN", "face": "Al₃Ti(110)", "about": "Part of a survey of atoms and small clusters of C, B, Si and P, some with N or O, which a precursor or co-reactant might leave in the thermal atomic layer deposition of Al3Ti on itself. The slab was cut from the crystal at rev-vdW-DF2's lattice (a = 3.833, c = 8.610 Å), and is 8.1 Å thick, with its lowest 57% of atoms held and Al outermost. In rev-vdW-DF2 it had the lowest surface energy of 23 endings of 9 low-index faces that aren't polar, each in its smallest cell, at chemical potentials midway between those of the film's equilibria with its two neighbouring solids. In rev-vdW-DF2's tests of this slab with Cl, CO and an adatom, a finer k-mesh than the energies' moved an energy of adsorption by up to 0.03 eV (1.9%), a wider cell (where the site was the same) by 0.007 eV (0.5%), and more held layers by 0.07 eV (4.5%), where the percentages are of those energies' mean size.", "method": "Plane-wave PAW DFT. rev-vdW-DF2 made the structures and vibrations, from starts that learned potentials proposed, and r²SCAN+rVV10, optB88-vdW and RPBE are single points on those structures. optB88-vdW is close kin to rev-vdW-DF2, so their agreement shows little, and RPBE has no dispersion, so it binds large fragments too weakly. A star marks what is adsorbed. Each fragment is alone in its cell on a clean face, where a film that grows is crowded and rough. Energies are electronic, with no zero-point energy unless they say so. The slab is Al66Ti18, with its lowest 48 atoms held, in a cell of 1.40 nm² by 22.5 Å, with a dipole correction. Its k-mesh is 2×2 shifted for structures and 3×3 shifted for energies, which are extrapolated from a Gaussian smearing of 0.2 eV. Each energy had a search for lower electronic states. rev-vdW-DF2's also tested for a magnet, and the other methods have spin only where it found one. Free molecules and solids were relaxed in rev-vdW-DF2 too, in cells and meshes of their own, and each method has one cutoff for them and the slab. Atoms count as bonded within 1.22 times the sum of their covalent radii plus 0.1 Å, and hollows of different stacking aren't told apart. Wavenumbers are with the slab held still, so by the reduced mass the stretch of a bond to one of its atoms is too low, by up to about half where that atom is much the lighter.", "search": "The learned potential PET-MAD relaxed 40 starts, which were made by docking it at random sites. It then tried 16 changes to the lowest. Another learned potential relaxed 48 more starts. DFT relaxed 2 of the proposed structures.", "known_errors": ["Against 9 binding energies of H, O and small molecules on Ru, Rh and Ir, derived from measurements, the mean absolute error was 0.33 eV (29% of the mean size) in rev-vdW-DF2, 0.49 (43%) in r²SCAN+rVV10, 0.33 (29%) in optB88-vdW and 0.29 (25%) in RPBE. In rev-vdW-DF2, all of them were too strong. RPBE's error is mostly that of NH₃ and two alkanes, which it binds too weakly or not at all. In rev-vdW-DF2, 7 differences between them of over 0.2 eV (0.61 on average) were 25% off, and 100% had the right sign. So rev-vdW-DF2 missed our pass mark (0.2 eV and 25%, with differences under 50% off and 85% right in sign). Trends between faces are barely tested. No measured case had a halogen, a precursor or a large ligand, or was on Mo or a compound.", "No measured case had B, Si, P, a bare cluster or a C–C scission, and the error in an energy of formation grows with each atom.", "A random 75 early fragments were searched again, about three times as hard and from another seed. In rev-vdW-DF2 that found a state over 0.1 eV lower (3% of a mean formation energy) in 6 of them, by at most 0.8 eV. The larger ones among them had had about 50 to 65 starts on PET-MAD, where later ones have 112."], "formation_energy_eV": {"reaction": "NH3(g) + SiH4(g) → SiN* + 3.5 H2(g)", "rev-vdW-DF2": -0.79, "r²SCAN+rVV10": -0.58, "optB88-vdW": -0.86, "RPBE": -0.1, "range": "0.76 eV, 130% of their mean size (0.28 eV without RPBE)", "signs": "agree"}, "in_rev-vdW-DF2": {"bonded": "N to 2 Al and 1 Ti; Si to 2 Al and 1 Ti", "bonds_to_the_slab_Å": {"N1–Al(s)": [1.89, 1.89], "N1–Ti(s)": [2.22], "Si2–Al(s)": [2.59, 2.59], "Si2–Ti(s)": [2.73]}, "own_bonds_Å": {"N1–Si2": 1.78}, "bader_charge_e": -2.29, "bader_charges_e": {"N1": -2.29, "Si2": 0.0}, "work_function_eV": {"clean": 4.3, "with_it": 4.41}, "d_band_centre_of_the_bonded_atoms_when_clean_eV": 1.23, "largest_move_of_a_slab_atom_Å": 0.13, "wavenumbers_cm-1": "151 204 250 319 513 723", "poses_and_their_eV_above_it_on_the_structures_mesh": [["N to 2 Al and 1 Ti; Si to 2 Al and 1 Ti", 0.0], ["N to 2 Al and 1 Ti; Si to 3 Al and 1 Ti", 0.05]], "structure_Å": "N1 0.00 0.00 0.66; Si2 0.00 1.61 1.43; Ti(s) 0.00 1.12 -1.25; Al(s) -1.45 -1.04 0.06; Al(s) 1.45 -1.04 0.06; Al(s) 1.43 3.27 0.05; Al(s) -1.43 3.27 0.05"}, "run_times": ["a search for a fragment's poses with the learned potential PET-MAD (86 atoms): 176 s on 16 vCPUs (Intel Xeon).", "relaxations with a learned potential, and not DFT (86 atoms): 2 s on one shared H100.", "rev-vdW-DF2 relaxation of a slab, 3 runs (84 to 86 atoms): 22 to 98 s each on 16 vCPUs (AMD EPYC, Intel Xeon).", "rev-vdW-DF2 single point on a slab, with a search for lower electronic states, 4 runs (84 to 86 atoms): 23 to 285 s each on 16 vCPUs (AMD EPYC).", "r²SCAN+rVV10 single point on a slab, with a search for lower electronic states, 2 runs (84 to 86 atoms): 110 to 194 s each on 16 vCPUs (AMD EPYC, Intel Xeon).", "optB88-vdW single point on a slab, with a search for lower electronic states, 2 runs (84 to 86 atoms): 40 to 43 s each on 16 vCPUs (AMD EPYC).", "RPBE single point on a slab, with a search for lower electronic states, 2 runs (84 to 86 atoms): 30 to 31 s each on 16 vCPUs (AMD EPYC).", "rev-vdW-DF2 force constants of an adsorbate by finite differences in the DFT code (86 atoms): 178 s on 16 vCPUs (Intel Xeon)."]}